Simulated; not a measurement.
{"formula": "HfTiNb2", "space_group": "F-43m", "property": "magnetic ordering temperature, exchange couplings and magnons", "method": {"name": "r²SCAN linear response, with a classical Monte Carlo", "program": "The DFT code and UppASD 6.0.2"}, "notes": ["The spins are turned slightly, with all the electrons free to relax, and the energy is mapped on E = −Σ J e·e over pairs of unit vectors, so a positive J favours parallel spins.", "The Curie–Weiss temperature is much rougher than an ordering temperature, and can have the wrong sign where couplings compete.", "A coupling's neighbours are the number of such pairs that an atom of its first site has, on average.", "An element's sites are numbered as they come in the structure.", "The values leave out spin–orbit coupling.", "The remaining notes are on the crystal's structure and ground state.", "r²SCAN can give a metal moments that are too large, or that the real one lacks, and can choose the wrong order."], "caution": "Some of these results are doubtful; see the notes after them.", "structure": {"cell": {"a": 6.719}, "sites": [["Hf", "4a", 0, 0, 0], ["Ti", "4c", 0.25, 0.25, 0.25], ["Nb", "4b", 0.5, 0.5, 0.5], ["Nb", "4d", 0.75, 0.75, 0.75]], "relaxed_in": "r²SCAN", "starting_structure": "a calculated one from the Open Quantum Materials Database"}, "values": {"curie_temperature_K": 543, "mean_field_temperature_K": 693, "curie_weiss_temperature_K": 510, "model_keeps_the_order": true, "magnon_bandwidth_meV": 297, "mean_spins_with_what_they_induce_μB": {"Ti": 2.1, "Nb2": 0.61}, "chief_couplings": [{"pair": "Ti–Nb2", "distance_Å": 3.36, "neighbours": 6, "spins": "opposed", "J_meV": -15.3}, {"pair": "Ti–Nb2", "distance_Å": 5.82, "neighbours": 8, "spins": "opposed", "J_meV": 4.4}, {"pair": "Ti–Nb2", "distance_Å": 7.51, "neighbours": 24, "spins": "opposed", "J_meV": 0.43}, {"pair": "Ti–Ti", "distance_Å": 4.75, "neighbours": 12, "spins": "parallel", "J_meV": 10.1}, {"pair": "Ti–Ti", "distance_Å": 6.72, "neighbours": 6, "spins": "parallel", "J_meV": 6.0}, {"pair": "Ti–Ti", "distance_Å": 8.23, "neighbours": 24, "spins": "parallel", "J_meV": 0.9}, {"pair": "Nb2–Nb2", "distance_Å": 4.75, "neighbours": 12, "spins": "parallel", "J_meV": 2.4}]}, "ground_state": {"method": "r²SCAN", "program": "dft", "energy_above_hull_meV_per_atom": 79, "magnetic_order": "ferromagnetic"}, "notes_on_the_results": {"notes": ["In this calculation it is a metal. The moments on Hf (0.37 μB) and Nb1 (0.31 μB) count as induced, and not as spins. Induced moments are by Hirshfeld's partitioning.", "All of one atom's couplings add up to: Ti +209, Nb2 +83.1 meV. In such a sum each counts as positive where it favours this order. The model fades them out between 12 and 24 Å, and each sum is of the faded ones, though the chief couplings are given whole. In the model, parallel spins lie 44 meV per spin above this order, with the structure held.", "In the model this order is stable against every small turn, so no spiral, canting or other order lies lower.", "Pairs with the small moments of Nb2 carry 64% of the couplings. Such moments change their size as they turn, which the model leaves out, so the temperatures are rough. Couplings that oppose this order cancel 33% of those that favour it. The Monte Carlo's figure is sensitive to errors in that share. In a ferrimagnet the Curie–Weiss temperature describes only the susceptibility far above the transition, and says little about the transition itself.", "The magnons are from linear spin-wave theory without anisotropy, and the stiffness D of ħω = Dq² is 955 meV Å². That is an exchange stiffness A of 7.5 pJ/m. But the long waves depend too much on distant couplings for that to be given as a value. The higher magnons would be broadened by the electrons' spin flips.", "The response is on a k-mesh of 1,331 points, with a smearing of 0.1 eV.", "A metal's distant couplings converge slowly. In our test on 142 metals of up to 16 atoms, by the force theorem, a k-mesh 1.5 times as fine, with the couplings faded out by 36 Å, changed the mean-field temperature by a median 1%. It changed those stiffnesses and magnon speeds that we would give as values by a median 3%, and one in ten by over 14%, and it reversed the order's stability against small turns in 9 of the metals."]}, "run_times": {"this_property": ["r²SCAN single point (4 atoms, 6×6×6 k-mesh, spin-polarised, light settings): 9 s on 4 vCPUs (Intel Xeon).", "r²SCAN single point with exchange couplings (4 atoms, 11×11×11 k-mesh, spin-polarised): 4.2 min on 8 vCPUs (Intel Xeon).", "UppASD, classical Heisenberg Monte Carlo temperature scan with the model's ground state and spin waves (2 spins and 1,550 couplings per cell, supercells of some thousands of spins): 4.6 min on 4 vCPUs (AMD EPYC).", "Together these used 53 vCPU-minutes."]}}